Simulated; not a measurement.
{"formula": "Mg2CdSe3", "space_group": "Cc", "property": "point defect", "of": {"defect": "interstitial Se"}, "method": {"name": "r²SCAN+rVV10 supercell at one k-point, searched from several starting structures in PBEsol, corrected for its size, and set against HSE06's band edges", "program": "VASP 6.6.1, with our DFT code for the band edges and the permittivity, and pydefect 0.10.1 for the correction", "known_error": "This sort of defect wasn't checked systematically, but donors' levels deeper than 0.1 eV were 0.4 eV from measured ones on average, and anion vacancies' 0.6 eV, and localised holes were up to 0.8 eV too deep; formation energies were 0.5 eV off for Schottky and Frenkel pairs, nearly all in halides, and a like calculation of neutral oxygen vacancies was 0.8 eV off."}, "notes": ["Charges from +4 to −2 were calculated, in a supercell of 48 atoms whose images lie 11.2 Å apart. There, at one mean-value k-point, away from Γ, VASP relaxed 23 defect structures with PBEsol, and then, with r²SCAN+rVV10, the best at each charge that the defect held. A relaxation stops, often at its first step in the second functional, once it is predicted to gain under 4 meV more in the first or 8 meV in the second, and that gain is counted. One that runs out of steps may have up to 50 meV left. The size correction (after Kumagai and Oba) uses a static permittivity of 7.5.", "The remaining notes are on the crystal's structure and ground state.", "The gap in r²SCAN+rVV10 is typically 20 to 30% too narrow, by our tests."], "caution": "Some of these results are doubtful; see the notes after them.", "values": {"host_band_gap_eV": 2.88, "stable_charges": [2, 1, 0, -1], "transition_levels": [{"charges": "+2/+1", "above_valence_band_eV": 0.62, "below_conduction_band_eV": 2.26}, {"charges": "+1/0", "above_valence_band_eV": 0.64, "below_conduction_band_eV": 2.25}, {"charges": "0/-1", "above_valence_band_eV": 2.74, "below_conduction_band_eV": 0.15}], "formation_energy_with_fermi_level_at_valence_band_top_eV": {"+2": 0.47, "+1": 1.09, "0": 1.73, "-1": 4.46, "-2": 7.37}, "formation_energy_with_fermi_level_in_mid_gap_eV": 1.73, "growth_for_these_energies": {"favours_the_defect": "most", "chemical_potentials_from_elements_at_0_K_eV": {"Se": -0.07}, "in_equilibrium_with": ["the phases into which the crystal would decompose, in its place", "solid MgSe from the Materials Project", "solid MgSe₂ from the Materials Project"]}, "opposite_growth": {"chemical_potentials_from_elements_at_0_K_eV": {"Se": -1.45}, "in_equilibrium_with": ["the phases into which the crystal would decompose, in its place", "elemental Cd", "solid CdSe from the Materials Project"], "adds_to_formation_energy_eV": 1.39}, "unpaired_electrons": {"+2": 0, "+1": 1, "0": 0, "-1": 1}, "capture_of_a_carrier": {"charge_before": 1, "captures": "electron", "zero_phonon_line_eV": 2.25, "relaxation_energy_eV": 0.37, "mean_phonon_energy_meV": 28, "huang_rhys_factor": 13.3, "classical_barrier_to_nonradiative_capture_eV": 2.37, "emission_peak_if_radiative_eV": 1.88, "emission_width_at_300_K_eV": 0.34}}, "structure": {"cell": {"a": 7.327, "b": 12.691, "c": 7.33, "beta": 109.48}, "sites": [["Mg", "4a", 0, 0.0828, 0], ["Mg", "4a", 0.0017, 0.2488, 0.5], ["Cd", "4a", 0.0019, 0.415, 0.001], ["Se", "4a", 0.3707, 0.0874, 0.1184], ["Se", "4a", 0.373, 0.2552, 0.6287], ["Se", "4a", 0.385, 0.4168, 0.129]], "relaxed_in": "r²SCAN+rVV10", "starting_structure": "a calculated one from the Alexandria database"}, "ground_state": {"method": "r²SCAN+rVV10", "program": "our DFT code", "energy_above_hull_meV_per_atom": 17, "magnetic_order": "none"}, "notes_on_the_results": {"notes": ["Aligned by the mean electrostatic potential, HSE06's valence-band top lies 0.31 eV below r²SCAN+rVV10's, and its conduction-band bottom 0.13 eV above r²SCAN+rVV10's, whose gap is 2.44 eV with the supercell's settings. Unless it is said below, a deep level stays put while those edges move, so its depth changes by that edge's shift.", "At a charge of −2, it has 4 Mg at 2.58 to 2.72 Å, 2 Cd at 2.77 to 2.84 Å and 1 Se at 3.13 Å. At a charge of 0, it has 1 Se at 2.40 Å, 1 Cd at 2.57 Å and 1 Mg at 2.74 Å, and one Se atom has moved 1.1 Å away from it. At a charge of +1, with one unpaired electron and 70% of the atoms' spin on two Se, it has 1 Se at 2.32 Å, 1 Cd at 2.69 Å and 1 Mg at 2.83 Å, and one Se atom has moved 1.2 Å away from it. At a charge of +2, it has 3 Se at 2.46 to 2.95 Å, and one Mg atom has moved 2.5 Å away from it. At a charge of −1 the defect has the localised hole. It is shared by two Se, which close from 3.15 to 2.94 Å and hold 43% and 31% of its orbital.", "These energies put the crystal 17 meV per atom above its competing phases of other formulas, which is within the functional's error, so it is taken as level with them, which narrows the chemical potentials' range or fixes them. From its element at 0 K, whatever else that would form, it costs 0.07 eV less.", "At a charge of +1 the defect can capture an electron from the conduction-band bottom, which frees 2.25 eV. The atoms then move, by 5.5 amu^½ Å in mass-weighted distance, and give 0.37 eV to phonons, so the emission peaks at 1.88 eV. Of that relaxation, 0.14 eV is the correction for the cell's size, mostly for the ions' polarisation beyond it. The motion and its forces are only those within the cell. By the forces that set off that motion, the phonons' mean energy is 28 meV, and so the Huang–Rhys factor is 13. That makes the band 0.24 eV wide at half its height in the cold, and 0.34 eV at 300 K. The two states' parabolas cross 2.4 eV up, which is the classical barrier to capture without light. Any error in HSE06's gap passes into these energies. Stiff modes rule the phonons' mean energy, so the Huang–Rhys factor is a lower bound. In our tests in GaN, this method's emission peaks were 0.15 to 0.9 eV too low.", "With the Fermi level at the valence-band top, the formation energy is 1.82 eV at a charge of +4. By these runs that charge is never stable, and in a larger cell the defect may not keep it.", "The charge +1 is stable by only 0.01 eV, which is within this method's error, so it may not be stable at all. Each charge's spin was chosen at a k-point that splits degenerate levels, and in PBEsol unless another came close there, so a higher one may be the true one. Only its likeliest places were calculated, so a lower one may have been missed. At a charge of +2 it has pushed one Mg so far that it may have taken that atom's site, and left that atom as the interstitial. The two may then cost less apart. Only the nearest neighbours are listed, so longer bonds may be left out. HSE06 often makes so wide a gap too narrow, by a few tenths of an eV or, in the widest, by over 2 eV, so levels may lie further from one edge or both than is given, and one just inside the true gap may be missed. The edges' error also passes into the formation energies of charged states, and of those with a shallow or localised carrier."]}, "run_times": {"this_property": ["Our DFT code, r²SCAN single point, 2 runs (12 atoms): 19 s (36 k-points) and 56 s (5×5×5 k-mesh) on 4 vCPUs (Intel Xeon).", "Our DFT code, r²SCAN single point with band energies, 2 runs (12 atoms, 36 k-points): 28 s (bands at 13 k-points) and 73 s (bands at 78 k-points) on 4 vCPUs (Intel Xeon).", "Our DFT code, HSE06 single point with band energies (12 atoms, 36 k-points, bands at 1 k-point): 2.1 min on 16 vCPUs (AMD EPYC).", "Our DFT code, r²SCAN single point with band energies (12 atoms, 4×4×4 k-mesh, bands at 4 k-points): 20 s on 4 vCPUs (AMD EPYC).", "Our DFT code, r²SCAN DFPT Γ-point phonons, permittivity and Born charges with their ground state (12 atoms, 60 k-points, further k-points of its own for the field's response): 1.8 min on 16 vCPUs (AMD EPYC).", "pydefect, finite-size charge corrections, 36 runs: 1 to 4 s each on 4 vCPUs (AMD EPYC), summing to 1.7 min.", "Its runs, timed or not, include those on the perfect crystal, and any on an element, but not those behind its hull of competing phases."]}}